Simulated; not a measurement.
{"formula": "Y2Ni2SiC", "space_group": "Immm", "property": "orbital make-up of the electronic states", "method": {"name": "r²SCAN, with Löwdin's projections of the states", "program": "our DFT code", "known_error": "In our tests on 61 crystals, our DFT code and VASP agreed within 0.05 eV on a centre and 1 point on a share nine times in ten, but another choice of orbitals often changes a share by 10 to 60% of itself, and typically moves a centre by 0.1 eV, or by 0.3 for an early metal's d and 0.7 for a metal's p."}, "notes": ["Our DFT code projects the states on free atoms' orbitals, made orthogonal by Löwdin's method, and our own script averages over energy, so counts and shares are approximate.", "A shell's centre is the mean energy of the middle 80% of its filled states, over all its element's atoms, and its marks are the means around their 10% and 90% points. Its count includes its share of the bonds, so a formally empty shell has one too.", "Energies are from the Fermi level, and states are counted down to −12 eV, or −17 for Y 4d, Si 3p and C 2p. A shell may have gaps between its marks, so its centre is a mean and needn't be a level. Weight in a distant band can pull a mark far out, and the centre too.", "Densities of states are of both spins, and are converged to about 5%, except beside narrow peaks and in dips. Those at the Fermi level are averaged over about 0.1 eV, so beside a steep edge they take in its tail.", "The rest of the states lies in shells that aren't named, such as most elements' outer s, or in no orbital, as between the atoms. Most metals' empty p shells aren't projected on, so their neighbours' counts and shares take in part of that weight.", "The d shell of Y is wide enough to take in part of the neighbours' states, so its weight in the filled states and at the Fermi level can be too high."], "structure": {"cell": {"a": 3.818, "b": 6.094, "c": 8.55}, "sites": [["Y", "4i", 0, 0, 0.3065], ["Ni", "4g", 0, 0.2063, 0], ["Si", "2b", 0, 0.5, 0.5], ["C", "2d", 0.5, 0, 0.5]], "relaxed_in": "r²SCAN", "starting_structure": "a calculated one, made by putting other elements into a structure from the Materials Project or the Crystallography Open Database and relaxing it with the learned potential PET-OMat"}, "values": {"filled_shells": {"Y 4d": {"electrons_per_atom": 2.0, "centre_eV": -2.65, "lower_mark_eV": null, "upper_mark_eV": -0.3}, "Ni 3d": {"electrons_per_atom": 8.8, "centre_eV": -2.68, "lower_mark_eV": -4.5, "upper_mark_eV": -1.2}, "Si 3p": {"electrons_per_atom": 3.2, "centre_eV": -3.37, "lower_mark_eV": -5.3, "upper_mark_eV": -0.8}, "C 2p": {"electrons_per_atom": 3.5, "centre_eV": -3.68, "lower_mark_eV": -5.3, "upper_mark_eV": -0.8}}, "states_at_the_fermi_level_per_eV_per_atom": 0.76, "mean_states_per_eV_per_atom_in_ranges_from_the_fermi_level": {"−1.5 to 0 eV": 0.53, "−0.3 to 0 eV": 0.76, "0 to 0.3 eV": 0.88, "0 to 1.5 eV": 0.51}, "shares_at_the_fermi_level_percent": {"Y 4d": 48, "Ni 3d": 28, "C 2p": 9, "Si 3p": 8, "the rest": 7}, "states_at_the_fermi_level_per_eV_per_atom_of_its_element": {"Y 4d": 1.1, "Ni 3d": 0.64, "Si 3p": 0.38, "C 2p": 0.4}}, "ground_state": {"method": "r²SCAN", "program": "our DFT code", "energy_above_hull_meV_per_atom": 51, "magnetic_order": "none"}, "notes_on_the_results": {"notes": ["Part of Y 4d lies far down, among the s bands, which pull its lower mark down to −7.8 eV, so that isn't given as a value.", "Within 1.5 eV of the Fermi level the density of states, per eV and atom and averaged over about 0.1 eV, is highest (0.91) at +0.25 eV. It stays above half of that from −1.03 to +0.68 eV. Within 1.5 eV of the Fermi level it is lowest (0.26) at −1.20 eV."]}, "run_times": {"this_property": ["Our DFT code, r²SCAN single point with density of states (6 atoms, 11×11×11 k-mesh, 20×20×20 k-mesh for the density of states): 30 s on 16 vCPUs (AMD EPYC)."]}}